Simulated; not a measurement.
{"formula": "Rb3Y2UTe6", "space_group": "C2/m", "property": "magnetic ground state among collinear orders", "method": {"name": "r²SCAN+rVV10", "program": "dft", "known_error": "On compounds of Ce, Yb and the actinides in our tests, it told rightly whether a magnet has a net moment or is an antiferromagnet in 29 of 41, and gave moments to 30 of 43 that have no magnetic order. Its competing phases and elements may have used any of our builds. Put on one zero, their energies agreed within 0.13 meV per atom in nine of ten, but about one magnetic run in fifty ended in another state."}, "notes": ["The moments are spins alone, and a site's is that within a sphere whose radius is about 0.4 of its atom's shortest bond.", "The values with spin–orbit coupling rest on a further run, with no atom moved and the spins started along c. All the others leave it out. A small change in an actinide's spin doesn't show that the coupling matters little.", "A partly filled 5f shell has several states in r²SCAN, and a calculation can end in one that is up to 0.1 eV per atom above the lowest, with another gap and another ranking of the magnetic orders.", "The moments on uranium are the spins alone, without the orbital moment, which opposes the spin and is usually as large or larger. The real moments on uranium, and their order, may be quite different, or they may vanish.", "The ground state's two gaps alone don't show whether spin–orbit coupling has inverted the bands.", "With spin–orbit coupling a gap in r²SCAN+rVV10 is usually too narrow, unless the bands are inverted, so it needn't be nearer the real one than the gap without."], "caution": "Some of these results are doubtful; see the notes after them.", "structure": {"cell": {"a": 7.857, "b": 13.607, "c": 8.835, "beta": 107.25}, "sites": [["Rb", "2a", 0, 0, 0], ["Rb", "4g", 0, 0.3355, 0], ["Y", "4h", 0, 0.1669, 0.5], ["U", "2d", 0, 0.5, 0.5], ["Te", "4i", 0.2272, 0, 0.7033], ["Te", "8j", 0.2384, 0.3298, 0.7042]], "relaxed_in": "r²SCAN+rVV10", "starting_structure": "a calculated one from the Alexandria database"}, "values": {"magnetic_order": "ferromagnetic", "kind_of_order_is_decided_in_this_method": false, "net_moment_μB_per_formula_unit": 3.0, "magnetisation_T": 0.078, "site_moments_μB": {"U": 2.82}, "with_spin_orbit": {"sizes_of_spin_moments_μB": {"U": 2.69}, "net_spin_moment_μB_per_formula_unit": 2.89}, "without_it_on_the_same_k_points": {"sizes_of_spin_moments_μB": {"U": 2.82}, "net_spin_moment_μB_per_formula_unit": 3.0}, "list_of_orders": [{"order": "spins opposed in half of the U–U pairs at 7.86 Å and all at 8.83 Å", "energy_meV_per_magnetic_atom": -0.8}, {"order": "spins opposed in half of the U–U pairs at 7.86 Å and none at 8.83 Å", "energy_meV_per_magnetic_atom": -0.8}, {"order": "parallel spins", "energy_meV_per_magnetic_atom": 0}, {"order": "spins opposed in none of the U–U pairs at 7.86 Å and all at 8.83 Å", "energy_meV_per_magnetic_atom": 0.1}, {"order": "spins opposed in all of the U–U pairs at 7.86 Å and none at 8.83 Å", "energy_meV_per_magnetic_atom": 0.5}]}, "ground_state": {"method": "r²SCAN+rVV10", "program": "dft", "energy_above_hull_meV_per_atom": 2}, "notes_on_the_results": {"notes": ["By their coarse meshes of k-points, the list's energies can be several meV off.", "The magnetic order is undecided, since the lowest states are too close to rank with confidence. One of them has opposed spins and no net moment, and the values are for another. The spins lie 7.9 Å or more apart and hardly couple, so they would be paramagnetic at all but the lowest temperatures.", "This is the lowest state found from seven collinear starts. The list's distances and energies, per U, are from rougher runs with fewer k-points, on the structure relaxed from parallel spins. With the full k-points, and relaxed only where that promised a gain, the best other state lies 0.5 meV per U higher. The gap depends on the order: in r²SCAN+rVV10 and on the same k-points, another state, with opposed spins and no net moment, has a gap that is 0.09 eV wider. The list leaves out further states, from +0.6 up.", "In r²SCAN+rVV10, a gap as narrow as this crystal's is often half the real one, or less."]}}